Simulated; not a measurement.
{"formula": "Sc2PtSi", "space_group": "Amm2", "property": "optical response and colour of a metal", "method": {"name": "r²SCAN", "program": "dft", "known_error": "In our tests on 21 metals, its reflectance near 633 nm missed the measured one by 4 percentage points in the median, but by 19 to 28 in copper, TiN and AuAl₂, and in an earlier test by 38 in VN."}, "notes": ["The spectrum is that of independent particles, without local fields or spin–orbit coupling. The free electrons' damping isn't calculated, but taken as 0.1 eV. The transitions between bands are smeared by 0.1 eV, and their lifetimes, which would smooth peaks and dips, are left out.", "A reflectance is a flat surface's at normal incidence, and the colour is that of its mirror reflection in daylight. They and ε are means over polarisations. The film is free-standing and has that mean ε, and the sunlight is AM1.5G. The sphere is far smaller than the wavelength, and a value for a range is a mean over photon energy. The dip is the lowest clear local minimum from 390 to 750 nm, and its place is only rough.", "The lowest plasmon is taken as the first energy at which ε₁ rises through zero with an ε₂ under 2, or under 5 if that zero is sharp. The strongest peak of energy loss can lie far higher. Over 8 eV ε₁ often grazes zero, so the plasmon can be many eV wide, and another zero could have counted. Its energy hasn't been tested against measurement."], "structure": {"cell": {"a": 4.117, "b": 3.558, "c": 10.15}, "sites": [["Sc", "2a", 0, 0, 0], ["Sc", "2b", 0.5, 0, 0.2893], ["Pt", "2a", 0, 0, 0.723], ["Si", "2b", 0.5, 0, 0.5676]], "relaxed_in": "r²SCAN", "starting_structure": "a calculated one from the Alexandria database"}, "values": {"unscreened_plasma_energy_of_free_electrons_eV": 3.63, "least_unscreened_plasma_energy_over_polarisations_eV": 1.6, "polarisation_of_plasmon_and_onset": "along b", "lowest_plasmon_eV": 14.54, "interband_onset_eV": null, "reflectance_percent": {"450 nm": 40, "550 nm": 55, "633 nm": 55, "650 nm": 56}, "permittivity_at_633_nm": {"ε1": -0.46, "ε2": 21}, "dip_in_reflectance": {"wavelength_nm": 450, "reflectance_percent": 40}, "interband_ε2": {"0.5 eV": 14, "0.75 eV": 27, "1 eV": 39, "1.25 eV": 30, "1.5 eV": 20, "2 eV": 20, "3 eV": 13, "5 eV": 9.4}, "plasmonic_quality_−ε1/ε2_at_633_nm": 0.02, "colour_CIELAB": {"L*": 79, "a*": -4, "b*": 12, "C*": 12}, "sunlight_absorbed_by_an_opaque_piece_percent": 44, "daylight_through_a_10_nm_film_percent": 25, "width_of_hyperbolic_range_eV": 0.45, "absorption_of_a_small_sphere_in_water_um2_per_um3": {"400 to 700 nm": 18, "700 to 1350 nm": 5.0}, "mean_interband_ε2_from_800_to_2500_nm": 28}, "ground_state": {"method": "r²SCAN", "program": "dft", "energy_above_hull_meV_per_atom": 12, "magnetic_order": "none"}, "notes_on_the_results": {"notes": ["The free electrons' plasma energy is 3.63 eV (2.3 along a, 5.6 along b and 1.6 along c). The plasmon is given for light polarised along b, where the crystal conducts best. That polarisation's ε₁ first rises through zero at 2.70 eV, but with an ε₂ of 7.4 that is too damped to count as a plasmon. The lowest zero that is sharp, or has little loss, is the plasmon at 14.54 eV.", "Up to 8 eV, the mean ε₂ of the transitions between bands has a local peak of 40 at 1.0 eV. For light polarised along b, the ε₂ of the transitions between bands is already over 1 at 0.3 eV, the lowest energy that is looked at, so no onset is given. A clear window, in which it stays under 1 just above the plasmon, is looked for only where the plasmon lies under 5 eV.", "At 633 nm, by axis, ε is −1.9 + 23i along a, −3.6 + 17i along b and 4.1 + 22i along c. Depending on the polarisation, it reflects 58% along a, 55% along b and 53% along c, a contrast of 5 points.", "Between 0.5 and 5 eV, a small sphere of it in water absorbs with its most prominent peak at 2.63 eV, where its cross-section for each volume is 27 μm² per μm³ and ε is −1.5 + 7.3i for the polarisation that absorbs most. By 5 eV that cross-section has risen further, to 54. The sphere's plasmon needs ε₁ near −3.5 and a small ε₂.", "From 0.3 eV, the lowest energy that is looked at, to 0.75 eV the crystal is hyperbolic: ε₁ is negative for one polarisation and positive for another, and in both larger in size than ε₂. The loss matters least at 0.36 eV, where ε is −1.7 + 17i along a, −188 + 86i along b and 26 + 12i along c. Its upper end is set by the negative ε₁, and just beyond it ε is −28 + 29i along b."]}, "run_times": {"this_property": ["r²SCAN single point with independent-particle optics (4 atoms, 864 k-points, 38 empty bands, k·p interpolation between the k-points): 14 min on 4 vCPUs (AMD EPYC)."]}}